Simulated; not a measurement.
{"formula": "Rb2LiIrH6", "space_group": "P-3m1", "property": "effective masses", "method": {"name": "r²SCAN without spin–orbit coupling or phonons, as the bare bands' conductivity masses, averaged over each edge's carriers at 300 K", "program": "The DFT code and BoltzTraP2 26.3.1"}, "notes": ["A carrier's mass is the harmonic mean over directions.", "The distance to the next band is the least at one k-point, among the states within 0.1 eV of the edge.", "Spin–orbit coupling on its heavy atoms can change the masses markedly.", "Spin–orbit coupling splits a degenerate valence top, and can make the holes' density-of-states mass lighter.", "The remaining notes are on the crystal's structure and ground state.", "The gap in r²SCAN is typically 20 to 30% too narrow, by our tests.", "With spin–orbit coupling a gap in r²SCAN is usually too narrow, so it needn't be nearer the real one than the gap without."], "caution": "Some of these results are doubtful; see the notes after them.", "structure": {"cell": {"a": 5.97, "c": 4.928}, "sites": [["Rb", "2d", "1/3", "2/3", 0.2626], ["Li", "1a", 0, 0, 0], ["Ir", "1b", 0, 0, 0.5], ["H", "6i", 0.1327, 0.8673, 0.6975]], "relaxed_in": "r²SCAN", "starting_structure": "a calculated one from the Alexandria database"}, "values": {"electron_mass_mₑ": 1.2, "electron_masses_by_direction_mₑ": {"in the ab plane": 1.2, "along c": 1.1}, "electron_density_of_states_mass_mₑ": 2.7, "effective_density_of_conduction_states_at_300_K_per_cm3": 1.1e+20, "conduction_bottom_at": "L", "distance_to_the_next_conduction_band_eV": 0.36, "hole_mass_mₑ": 28, "hole_masses_by_direction_mₑ": {"in the ab plane": 28, "along c": 27}, "hole_density_of_states_mass_mₑ": 30, "effective_density_of_valence_states_at_300_K_per_cm3": 4e+21, "valence_top_at": "Γ", "distance_to_the_next_valence_band_eV": 0.0}, "ground_state": {"method": "r²SCAN", "program": "dft", "energy_above_hull_meV_per_atom": 0, "magnetic_order": "none"}, "notes_on_the_results": {"notes": ["Two bands meet at the valence top, to within 5 meV."], "on_the_method": {"known_error": "We have no test on bands as narrow as its holes', whose masses depend strongly on the functional, and whose real carriers often hop as small polarons."}}, "run_times": {"this_property": ["r²SCAN single point with band energies, 3 runs (10 atoms, 80 k-points): from 3 s (bands at 5 k-points) to 5 s (bands at 148 k-points) on 4 vCPUs (AMD EPYC), summing to 12 s.", "r²SCAN single point with band energies, 3 runs (10 atoms, 80 k-points): from 5 s (bands at 250 k-points) to 9 s (bands at 320 k-points) on 16 vCPUs (AMD EPYC), summing to 20 s.", "BoltzTraP2, band interpolation and Boltzmann transport (10 atoms, 5 bands, 416 irreducible k-points): 33 s on 4 vCPUs (Intel Xeon).", "Together these used 8.3 vCPU-minutes."]}}